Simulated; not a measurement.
{"material": "amorphous SiO₂/largely crystalline HfO₂ with an oxide layer of Be, at 10.9×10¹⁴ cations/cm²", "family": "thinner and thicker dipole layers between amorphous silica and largely crystalline hafnia", "design": {"dopant": "Be", "codopant": null, "share": 50, "cations": 12}, "added_cations_1e14_per_cm2": {"Be": 10.88}, "method": "Learned potentials made this structure. NEP89 quenched the two films, and PET-MAD relaxed them, and then, with every mass set to 25 u, melted the middle of the stack at 5000 K, held it at 3200 K for 4.5 ps, cooled it to 1400 K in 9 ps and then to 100 K, and relaxed it. r²SCAN at 500 eV (PAW, Γ point, dipole correction) then relaxed it for up to 12 steps, towards 0.12 eV/Å. Atoms tagged 0 stayed where the potentials put them, and those tagged 2 moved as one body. The undoped stacks' and crystalline oxides' values were calculated beforehand in the DFT code, with the same PAW files. A threshold shift is the vacuum step of a blank, which is the same stack with a layer of HfO₂, less this stack's. The blank's layer has as many cations as this one. What HSE06 adds to the blank is taken from a blank with eight. No cell was tested for whether bonds still join the silica to the hafnia.", "check_against_measurements": "At this dose the method failed its check. With La, Al and Y, mean shifts from the blank were 0.37 V off, where predicting no shift gives 0.29, though the three came out in the measured order. From the stack with no layer, which wasn't the check's zero, they were 0.20 V off. The measured values were interpolated or scaled from other doses, and the other elements and quantities are unchecked at this one. No measured shift was compared for Be.", "limits": "There is no silicon channel, gate metal or fixed charge, and the layer was put at the interface by hand. The potentials have no explicit long-range electrostatics. PET-MAD's energies favour large dipoles more than r²SCAN's do, so it probably exaggerates differences between layers. The slab's free faces can set its gap. The melt's height is fixed by an assumed volume for each oxide, which the added thickness mostly repeats.", "note": "This is one small glass. Its step scatters from glass to glass by 0.6 to 1.2 V, depending on the layer, so only the mean of many is a prediction. A state's shares are as the DFT code divides it among the atoms, and another division would give other shares.", "zero_of_the_shifts": "The blank only adds HfO₂ to HfO₂, which should shift nothing, yet its vacuum step lies 0.41 ± 0.05 V from that of the stack with no layer, for an unknown cause. So the zero of these shifts is unsure by about that much, and those from the blank were mostly more negative than the measured ones. This layer's mean shift is negative from the blank and positive from the stack with no layer, so the calculation doesn't show which way it moves a threshold.", "threshold_shift_of_all_cells_V": {"mean": -0.054, "standard_error": 0.084, "cells": 128, "mean_from_the_stack_with_no_layer": 0.356}, "r2SCAN": {"vacuum_step_hafnia_less_silica_eV": 0.413, "slab_gap_eV": 3.771, "highest_filled_state_shares": {"O": 0.96, "Si": 0.0, "Hf": 0.04, "Be": 0.0}, "lowest_empty_state_shares": {"O": 0.68, "Si": 0.25, "Hf": 0.02, "Be": 0.05}, "threshold_shift_V": -1.482, "largest_force_left_eV_per_angstrom": 0.079, "dopants": {"Be": {"effective_coordination_number": 3.09, "oxygen_bond_angstrom": 1.574, "share_of_its_oxygens_on_Si": 0.42, "share_of_its_oxygens_on_Hf": 0.5}}, "Si_O_Si_bridges": 43, "oxygens_on_one_Si": 10, "O_O_bonds": 0}, "HSE06_on_that_structure": {"vacuum_step_hafnia_less_silica_eV": 0.374, "slab_gap_eV": 4.729}, "structure_from_the_learned_potentials": {"cell_angstrom": [10.5, 10.5, 28.0], "elements": "O O Si O Si O Si O O O O Si O Si O O Si O O O O O O Si O O O O Si O O O Si Si Si O O Si O O Si O Si O O Si Si O O Si O Si Si O Si Si O O O O O O O O O O O Si O O Si Si O O Hf Hf O O O Hf Hf O O O O Hf Hf O Hf O Hf Hf O O O O O O O Hf Hf O O O O O O O O O Hf Hf O O O Hf Hf O O Hf O Hf O O O O Hf O Hf Hf O Hf Hf O O O O O Hf O Hf O O O O Be O O Be O O Be Be O Be O O O Be O Be Be Be Be O Be Be O", "tags": "000011001110110101010000001100001000010110110011101011110100011001001010111221221112122122212111212211112111122112121222212221112221122212121221111111111111111111111111", "positions_angstrom": [[2.664, 7.051, 7.408], [5.564, 3.476, 7.88], [6.219, 0.589, 6.91], [2.446, 10.055, 8.82], [4.348, 3.694, 11.8], [3.839, 10.124, 12.053], [6.163, 3.412, 6.379], [1.375, 8.033, 5.376], [5.624, 1.031, 10.236], [6.579, 6.704, 10.016], [9.774, 6.912, 12.222], [8.824, 4.387, 7.197], [4.763, 7.438, 12.142], [8.333, 2.84, 11.772], [7.292, 1.156, 8.022], [0.785, 5.497, 10.71], [5.41, 6.345, 5.886], [4.007, 7.178, 9.72], [6.736, 7.254, 5.577], [0.138, 10.465, 9.94], [0.376, 8.959, 7.627], [8.032, 5.595, 7.877], [9.531, 3.603, 8.438], [0.558, 3.048, 8.46], [3.46, 4.846, 8.458], [6.916, 9.828, 6.175], [1.46, 0.755, 13.15], [7.691, 2.645, 10.301], [0.179, 8.973, 6.029], [4.008, 6.889, 5.192], [3.392, 2.081, 8.48], [5.607, 4.732, 5.562], [1.432, 4.109, 11.188], [7.649, 8.38, 6.367], [3.836, 6.4, 8.336], [9.908, 4.815, 6.057], [5.872, 1.86, 5.913], [9.454, 0.1, 11.03], [5.21, 6.528, 7.484], [0.931, 8.056, 10.126], [9.067, 5.5, 13.003], [7.77, 8.082, 7.978], [5.316, 7.581, 10.582], [9.166, 6.838, 9.752], [9.162, 8.438, 5.73], [3.307, 0.58, 7.858], [7.798, 6.79, 8.922], [10.334, 5.193, 14.016], [0.888, 3.322, 12.532], [0.934, 4.253, 5.951], [2.918, 4.48, 11.639], [4.21, 3.451, 8.744], [7.119, 1.268, 9.638], [5.33, 4.73, 12.577], [0.985, 9.37, 9.085], [5.355, 10.436, 11.427], [0.987, 2.714, 5.33], [4.763, 3.51, 10.258], [1.383, 4.032, 7.481], [1.86, 5.415, 5.318], [4.829, 0.07, 7.606], [1.173, 3.056, 9.97], [7.389, 2.61, 13.014], [2.594, 0.757, 6.403], [7.766, 3.491, 6.398], [9.626, 1.642, 11.763], [0.278, 0.039, 5.522], [2.464, 6.873, 5.788], [5.744, 9.107, 10.55], [0.528, 1.597, 7.711], [10.461, 6.86, 10.643], [1.073, 1.298, 6.181], [2.283, 1.794, 17.005], [9.752, 4.654, 16.881], [9.096, 5.3, 18.685], [2.504, 8.694, 22.388], [1.034, 8.697, 20.994], [5.499, 10.328, 19.111], [9.005, 8.705, 20.787], [2.506, 1.692, 22.387], [4.187, 8.698, 18.753], [10.088, 1.654, 17.131], [4.408, 5.466, 16.97], [1.359, 10.445, 22.808], [10.209, 7.586, 16.629], [2.505, 5.19, 22.385], [10.422, 3.443, 21.272], [6.958, 0.706, 15.469], [7.759, 5.195, 22.372], [3.803, 6.943, 22.757], [5.168, 6.944, 21.282], [0.803, 3.249, 17.516], [3.802, 10.443, 22.762], [5.299, 6.258, 14.486], [6.07, 3.663, 15.196], [4.849, 6.849, 19.207], [9.005, 1.694, 20.79], [7.175, 2.479, 17.909], [1.037, 5.193, 20.989], [5.166, 10.444, 21.284], [3.293, 5.372, 18.667], [3.42, 8.557, 14.247], [2.93, 10.304, 18.455], [4.539, 8.83, 16.727], [3.751, 8.698, 20.801], [4.821, 3.586, 18.915], [10.278, 6.909, 19.115], [2.319, 3.458, 18.958], [8.411, 10.266, 17.194], [6.28, 8.695, 20.988], [5.169, 3.443, 21.281], [0.42, 5.966, 15.923], [10.164, 3.641, 19.159], [6.283, 1.692, 20.995], [4.782, 1.411, 17.078], [10.424, 6.944, 21.27], [3.506, 1.859, 18.681], [9.056, 6.947, 22.74], [6.612, 10.442, 22.806], [7.758, 8.696, 22.373], [9.008, 5.196, 20.786], [4.036, 7.095, 15.722], [1.358, 3.444, 22.808], [9.054, 10.447, 22.75], [3.755, 1.691, 20.801], [0.579, 2.959, 15.219], [3.221, 0.111, 16.261], [7.272, 5.349, 17.943], [7.76, 1.693, 22.377], [10.42, 10.447, 21.274], [3.803, 3.44, 22.757], [5.882, 1.718, 14.111], [6.627, 0.691, 17.605], [6.283, 5.195, 20.987], [6.613, 3.448, 22.802], [1.361, 6.942, 22.803], [1.719, 5.132, 17.225], [9.053, 3.446, 22.743], [0.773, 8.486, 18.07], [3.754, 5.19, 20.801], [6.054, 4.015, 17.276], [1.036, 1.695, 20.992], [6.614, 6.946, 22.801], [2.52, 7.437, 18.368], [9.744, 0.489, 14.796], [8.448, 0.179, 15.661], [7.705, 5.657, 13.756], [4.203, 2.304, 12.614], [6.326, 4.929, 14.228], [8.065, 0.1, 10.251], [0.628, 8.73, 13.907], [0.591, 1.794, 12.5], [10.316, 1.674, 15.618], [0.002, 10.121, 18.915], [0.508, 3.768, 13.992], [2.132, 6.778, 15.204], [1.708, 9.3, 16.213], [6.217, 0.244, 12.736], [5.037, 6.181, 12.991], [9.012, 4.327, 11.857], [10.122, 8.365, 12.885], [3.933, 8.74, 12.858], [0.364, 10.29, 13.91], [9.659, 0.407, 17.904], [9.522, 9.549, 12.198], [3.196, 0.865, 13.108], [1.853, 8.38, 14.811], [3.961, 0.823, 14.525]]}, "structure_after_r2SCAN": {"cell_angstrom": [10.5, 10.5, 28.0], "elements": "O O Si O Si O Si O O O O Si O Si O O Si O O O O O O Si O O O O Si O O O Si Si Si O O Si O O Si O Si O O Si Si O O Si O Si Si O Si Si O O O O O O O O O O O Si O O Si Si O O Hf Hf O O O Hf Hf O O O O Hf Hf O Hf O Hf Hf O O O O O O O Hf Hf O O O O O O O O O Hf Hf O O O Hf Hf O O Hf O Hf O O O O Hf O Hf Hf O Hf Hf O O O O O Hf O Hf O O O O Be O O Be O O Be Be O Be O O O Be O Be Be Be Be O Be Be O", "tags": "000011001110110101010000001100001000010110110011101011110100011001001010111221221112122122212111212211112111122112121222212221112221122212121221111111111111111111111111", "positions_angstrom": [[2.664, 7.051, 7.408], [5.564, 3.476, 7.88], [6.219, 0.589, 6.91], [2.446, 10.055, 8.82], [4.411, 3.709, 11.767], [3.986, 10.106, 12.041], [6.163, 3.412, 6.379], [1.375, 8.033, 5.376], [5.681, 1.028, 10.21], [6.61, 6.677, 10.009], [9.943, 6.864, 12.211], [8.824, 4.387, 7.197], [4.856, 7.439, 12.155], [8.469, 2.819, 11.724], [7.292, 1.156, 8.022], [0.853, 5.476, 10.59], [5.41, 6.345, 5.886], [4.038, 7.177, 9.718], [6.736, 7.254, 5.577], [0.16, 10.455, 9.908], [0.376, 8.959, 7.627], [8.032, 5.595, 7.877], [9.531, 3.603, 8.438], [0.558, 3.048, 8.46], [3.46, 4.846, 8.458], [6.916, 9.828, 6.175], [1.692, 0.755, 13.002], [7.792, 2.634, 10.264], [0.179, 8.973, 6.029], [4.008, 6.889, 5.192], [3.392, 2.081, 8.48], [5.607, 4.732, 5.562], [1.513, 4.111, 11.124], [7.649, 8.38, 6.367], [3.836, 6.4, 8.336], [9.908, 4.815, 6.057], [5.872, 1.86, 5.913], [9.499, 0.055, 11.025], [5.21, 6.528, 7.484], [0.987, 8.039, 10.085], [9.254, 5.442, 12.976], [7.77, 8.082, 7.978], [5.359, 7.57, 10.581], [9.203, 6.847, 9.753], [9.162, 8.438, 5.73], [3.307, 0.58, 7.858], [7.829, 6.791, 8.932], [10.528, 5.098, 13.956], [1.008, 3.276, 12.442], [0.934, 4.253, 5.951], [2.988, 4.518, 11.568], [4.21, 3.451, 8.744], [7.178, 1.263, 9.639], [5.413, 4.736, 12.507], [1.002, 9.358, 9.078], [5.475, 10.419, 11.397], [0.987, 2.714, 5.33], [4.817, 3.51, 10.223], [1.383, 4.032, 7.481], [1.86, 5.415, 5.318], [4.829, 0.07, 7.606], [1.222, 3.032, 9.934], [7.532, 2.593, 12.956], [2.594, 0.757, 6.403], [7.766, 3.491, 6.398], [9.733, 1.595, 11.725], [0.278, 0.039, 5.522], [2.464, 6.873, 5.788], [5.817, 9.087, 10.499], [0.528, 1.597, 7.711], [10.527, 6.839, 10.608], [1.073, 1.298, 6.181], [2.689, 1.561, 16.911], [10.182, 4.492, 16.783], [9.556, 5.131, 18.58], [2.972, 8.501, 22.251], [1.501, 8.504, 20.858], [5.95, 10.17, 18.973], [9.472, 8.512, 20.65], [2.974, 1.499, 22.25], [4.696, 8.527, 18.632], [10.502, 1.518, 16.998], [4.846, 5.291, 16.879], [1.826, 10.252, 22.672], [10.631, 7.41, 16.542], [2.973, 4.997, 22.248], [10.889, 3.25, 21.135], [7.341, 0.619, 15.315], [8.226, 5.002, 22.235], [4.271, 6.749, 22.621], [5.636, 6.751, 21.145], [1.266, 3.076, 17.394], [4.269, 10.25, 22.626], [5.496, 6.21, 14.462], [6.358, 3.603, 15.123], [5.292, 6.662, 19.079], [9.472, 1.501, 20.653], [7.596, 2.33, 17.75], [1.504, 4.999, 20.852], [5.633, 10.251, 21.148], [3.743, 5.152, 18.56], [3.692, 8.674, 14.336], [3.369, 10.066, 18.324], [4.998, 8.682, 16.597], [4.218, 8.505, 20.665], [5.263, 3.401, 18.78], [10.813, 6.7, 18.985], [2.779, 3.267, 18.826], [8.833, 10.137, 17.015], [6.748, 8.502, 20.852], [5.637, 3.25, 21.145], [0.822, 5.805, 15.819], [10.636, 3.473, 19.028], [6.75, 1.499, 20.858], [5.198, 1.189, 16.902], [10.891, 6.751, 21.134], [3.937, 1.638, 18.528], [9.523, 6.754, 22.603], [7.08, 10.249, 22.67], [8.225, 8.502, 22.237], [9.476, 5.003, 20.65], [4.243, 6.942, 15.792], [1.826, 3.251, 22.672], [9.521, 10.254, 22.613], [4.222, 1.498, 20.664], [0.973, 2.878, 15.096], [3.641, -0.156, 16.092], [7.722, 5.222, 17.856], [8.227, 1.5, 22.241], [10.888, 10.254, 21.138], [4.27, 3.246, 22.621], [6.126, 1.658, 14.134], [7.055, 0.544, 17.462], [6.75, 5.002, 20.851], [7.081, 3.254, 22.666], [1.828, 6.748, 22.666], [2.198, 4.946, 17.032], [9.52, 3.253, 22.606], [1.229, 8.326, 17.97], [4.222, 4.997, 20.665], [6.495, 3.908, 17.199], [1.504, 1.502, 20.856], [7.082, 6.753, 22.665], [3.069, 7.247, 17.999], [10.098, 0.454, 14.651], [8.826, 0.111, 15.509], [7.893, 5.614, 13.721], [4.254, 2.311, 12.533], [6.537, 4.921, 14.224], [8.109, 0.083, 10.246], [0.936, 8.711, 13.75], [0.748, 1.748, 12.389], [10.706, 1.601, 15.499], [0.424, 9.954, 18.758], [0.739, 3.703, 13.907], [2.441, 6.689, 14.95], [2.007, 9.157, 16.141], [6.383, 0.227, 12.668], [5.162, 6.164, 12.987], [9.165, 4.3, 11.796], [10.322, 8.343, 12.837], [4.127, 8.776, 12.902], [0.728, 10.268, 13.813], [10.093, 0.248, 17.74], [9.598, 9.442, 12.125], [3.4, 0.936, 13.029], [2.121, 8.307, 14.719], [4.209, 0.846, 14.437]]}, "run_times": ["melt and quench of 2 cells with the learned potential PET-MAD, 64 runs (168 atoms): 2,757 to 4,748 s each on 4 vCPUs (AMD EPYC, Intel Xeon).", "r²SCAN relaxation, 128 runs (168 atoms): 110 to 756 s each on 16 vCPUs (AMD EPYC, Intel Xeon).", "HSE06 single point, 4 runs (168 atoms): 396 to 638 s each on 16 vCPUs (AMD EPYC, Intel Xeon)."]}